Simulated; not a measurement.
{"formula": "Tm2S3", "space_group": "Ia-3", "property": "dielectric response", "method": {"name": "r²SCAN perturbation theory, at 0 K", "program": "our DFT code", "known_error": "In our tests against measurements, in r²SCAN, electronic permittivities of main-group and closed-shell compounds were typically 4% too high (65 crystals), and static ones under 20 were 4% off (85, mostly measured at room temperature), but no tested crystal had 4f in the core without being an oxide."}, "notes": ["The indices and the reflectance, at normal incidence, hold well below the gap and above the vibrations, and the polarisability is by Clausius and Mossotti's relation.", "Tensors have x along a and y in the plane of a and b, and a Born tensor is that of the atom at its site's listed position, with a row for each direction of the field. An element's sites are numbered in the structure's order.", "The listed frequencies are harmonic, at Γ and transverse, with each degenerate set given once. Stability away from Γ wasn't calculated.", "The remaining notes are on the crystal's structure and ground state.", "Tm is calculated as trivalent, with its 4f electrons held in the core, so their moment and levels are left out. Its PAW file is pslibrary's, regenerated with an added f projector that was set by agreement with VASP.", "Tm's empty 4f level may really lie below the conduction band, and narrow the gap.", "The gap in r²SCAN is usually too narrow, unless a real 4f level lies inside it."], "structure": {"cell": {"a": 12.488}, "sites": [["Tm", "8a", 0, 0, 0], ["Tm", "24d", 0.2981, 0, 0.25], ["S", "48e", 0.0892, 0.1434, 0.6335]], "relaxed_in": "r²SCAN", "starting_structure": "a measured one from the Crystallography Open Database"}, "values": {"static_permittivity": 12.2, "electronic_permittivity": 5.46, "ionic_permittivity": 6.79, "refractive_index": 2.34, "principal_refractive_indices": [2.336, 2.336, 2.336], "birefringence": 0.0, "reflectance_below_the_gap": 0.16, "electronic_polarisability_Å3_per_formula_unit": 17.4, "static_permittivity_tensor": [[12.2, 0, 0], [0, 12.2, 0], [0, 0, 12.2]], "electronic_permittivity_tensor": [[5.46, 0, 0], [0, 5.46, 0], [0, 0, 5.46]], "born_charges_e": [{"site": "Tm1", "mean": 3.7, "tensor": [[3.7, -0.68, -0.43], [-0.43, 3.7, -0.68], [-0.68, -0.43, 3.7]]}, {"site": "Tm2", "mean": 3.67, "tensor": [[3.36, 0, 0], [0, 3.48, 0.33], [0, 0.7, 4.15]]}, {"site": "S", "mean": -2.45, "tensor": [[-2.28, 0.07, 0.3], [0.11, -2.23, -0.45], [0.17, -0.18, -2.83]]}], "infrared_active_frequencies_cm-1": [58, 71, 82, 89, 100, 127, 154, 190, 199, 204, 222, 228, 256, 282, 295, 317], "permittivity_that_each_adds": [0.01, 0.04, 0.0, 0.11, 0.09, 0.02, 0.0, 0.61, 1.45, 2.31, 0.71, 1.14, 0.0, 0.04, 0.02, 0.23], "other_optical_frequencies_cm-1": [55, 64, 70, 72, 83, 91, 102, 116, 118, 121, 123, 200, 204, 206, 210, 210, 215, 223, 230, 240, 242, 247, 256, 259, 270, 283, 297, 298, 323, 327, 331, 339], "highest_polar_longitudinal_frequency_cm-1": 340}, "ground_state": {"method": "r²SCAN", "program": "our DFT code", "energy_above_hull_meV_per_atom": 0, "magnetic_order_without_4f_moments": "none"}, "notes_on_the_results": {"notes": ["Of the 6.79 that the ions add to the mean permittivity, 2.31 comes from the vibration at 204 cm⁻¹ (kinetic energy 84% S and 16% Tm), 1.45 from that at 199 cm⁻¹ (89% S and 11% Tm) and 1.14 from that at 228 cm⁻¹ (89% S and 11% Tm). The lowest vibration that adds 0.1 or more is at 89 cm⁻¹ (94% Tm), and adds 0.11. The polar vibrations' mean frequency, weighted by what each adds and taken over inverse squares, is 197 cm⁻¹. That leaves out those under 89 cm⁻¹, which together add only 0.05.", "The lowest optical vibration's kinetic energy is 88% Tm and 12% S, and the highest one's 97% S.", "The structure's symmetry forbids piezoelectricity."]}, "run_times": {"this_property": ["Our DFT code, r²SCAN DFPT Γ-point phonons, permittivity and Born charges with their ground state (40 atoms, 3×3×3 k-mesh, 4×4×4 k-mesh for the field's response in a reduced basis): 30 min on 16 vCPUs (Intel Xeon)."]}}